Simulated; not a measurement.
{"formula": "Sr2CaSnSe4", "space_group": "P2/m", "property": "electronic permittivity and Born charges", "method": {"name": "HSE06 perturbation theory, with the ions held, on the structure from r²SCAN+rVV10", "program": "dft", "known_error": "In our tests of HSE06 on 19 crystals without moments, the electronic permittivity was typically 2% from the measured one, and at worst 35% too low."}, "notes": ["The indices and the reflectance, at normal incidence, hold well below the gap and above the vibrations, and the polarisability is by Clausius and Mossotti's relation. A single permittivity is a mean over directions, and the single index and the reflectance follow from the mean electronic permittivity. The principal indices are listed lowest first, and the birefringence is their spread.", "Tensors have x along a and y in the plane of a and b, and a Born tensor is that of the atom at its site's listed position, with a row for each direction of the field. An element's sites are numbered in the structure's order.", "The structure's stability wasn't tested in HSE06.", "The values leave out spin–orbit coupling.", "The remaining notes are on the crystal's structure and ground state.", "The gap in r²SCAN+rVV10 is typically 20 to 30% too narrow, by our tests."], "caution": "Some of these results are doubtful; see the notes after them.", "structure": {"cell": {"a": 7.47, "b": 4.32, "c": 7.512, "beta": 109.41}, "sites": [["Sr", "1a", 0, 0, 0], ["Sr", "1f", 0, 0.5, 0.5], ["Ca", "1e", 0.5, 0.5, 0], ["Sn", "1g", 0.5, 0, 0.5], ["Se", "2m", 0.2611, 0, 0.7567], ["Se", "2n", 0.2586, 0.5, 0.2489]], "relaxed_in": "r²SCAN+rVV10", "starting_structure": "a calculated one from the Alexandria database"}, "values": {"electronic_permittivity": 6.29, "refractive_index": 2.51, "principal_refractive_indices": [2.458, 2.508, 2.556], "birefringence": 0.097, "reflectance_below_the_gap": 0.185, "electronic_polarisability_Å3_per_formula_unit": 34.8, "electronic_permittivity_tensor": [[6.09, 0, -0.1], [0, 6.53, 0], [-0.1, 0, 6.24]], "born_charges_e": [{"site": "Sr1", "mean": 2.67, "tensor": [[2.9, 0, 0.14], [0, 2.27, 0], [0.15, 0, 2.83]]}, {"site": "Sr2", "mean": 2.28, "tensor": [[2.77, 0, 0.27], [0, 2.25, 0], [0.19, 0, 1.83]]}, {"site": "Ca", "mean": 2.23, "tensor": [[1.67, 0, -0.21], [0, 2.29, 0], [-0.14, 0, 2.73]]}, {"site": "Sn", "mean": 3.72, "tensor": [[3.28, 0, -0.37], [0, 4.45, 0], [-0.37, 0, 3.44]]}, {"site": "Se1", "mean": -2.58, "tensor": [[-2.87, 0, 0.47], [0, -2.24, 0], [0.49, 0, -2.63]]}, {"site": "Se2", "mean": -2.87, "tensor": [[-2.44, 0, -0.38], [0, -3.38, 0], [-0.4, 0, -2.79]]}]}, "ground_state": {"method": "r²SCAN+rVV10", "program": "dft", "energy_above_hull_meV_per_atom": 43, "magnetic_order": "none"}, "notes_on_the_results": {"notes": ["Those differ slightly, which adds to the error of any difference between the runs, and can by itself fail a check.", "The field's k-mesh was a little too coarse. So HSE06's response is corrected by two thirds of the change that r²SCAN shows from that mesh to a converged one, since HSE06's electronic permittivity changed by about that share in our tests. Uncorrected, the mean electronic permittivity is 6.11."]}, "run_times": {"this_property": ["HSE06 single point (8 atoms, 16 k-points): 19 s on 16 vCPUs (Intel Xeon).", "HSE06 DFPT permittivity and Born charges with their ground state (8 atoms, 16 k-points): 5.5 min on 16 vCPUs (AMD EPYC).", "r²SCAN DFPT permittivity and Born charges with their ground state (8 atoms, 16 k-points): 2.7 min on 4 vCPUs (Intel Xeon).", "r²SCAN DFPT permittivity and Born charges with their ground state (8 atoms, 80 k-points, further k-points of its own for the field's response): 47 s on 16 vCPUs (AMD EPYC).", "Together these used 1.9 vCPU-hours."]}}